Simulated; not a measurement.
{"formula": "Ba2AlTiTe5", "space_group": "Cmc2_1", "property": "magnetic ordering temperature, exchange couplings and magnons", "method": {"name": "r²SCAN+rVV10 fit to collinear orders' energies, with a classical Monte Carlo", "program": "The DFT code and UppASD 6.0.2", "known_error": "On insulators in our tests, it came within a quarter of the measured ordering temperature for 8 of 17, and was mostly too high."}, "notes": ["These values belong to the calculated collinear order, which may well not be the real one, and another order would have others.", "The couplings are from the energies of collinear orders, with the relaxed crystal held. 10 runs were made, in cells of up to 36 atoms. The k-meshes have 20 to 40 points.", "The model leaves out anisotropy, which can hold a collinear order against a small gain.", "The Curie–Weiss temperature is much rougher than an ordering temperature, and can have the wrong sign where couplings compete.", "A coupling's neighbours are the number of such pairs that an atom of its first site has, on average.", "With the same couplings, quantum spins S would have mean-field and Curie–Weiss temperatures (S + 1)/S times as large as these classical ones.", "The values leave out spin–orbit coupling.", "The remaining notes are on the crystal's structure and ground state.", "Without a U, the gap in r²SCAN+rVV10 of a compound with moments on an open d shell can be several times too narrow.", "r²SCAN+rVV10 can choose the wrong magnetic order, or give one to a crystal that really has none."], "caution": "Some of these results are doubtful; see the notes after them.", "structure": {"cell": {"a": 4.408, "b": 19.796, "c": 13.879}, "sites": [["Ba", "4a", 0, 0.1234, 0], ["Ba", "4a", 0, 0.1317, 0.3783], ["Al", "4a", 0, 0.4353, 0.2586], ["Ti", "4a", 0, 0.209, 0.6674], ["Te", "4a", 0, 0.0531, 0.6499], ["Te", "4a", 0, 0.2952, 0.0389], ["Te", "4a", 0, 0.3073, 0.3113], ["Te", "4a", 0, 0.3462, 0.6866], ["Te", "4a", 0, 0.5005, 0.4182]], "relaxed_in": "r²SCAN+rVV10", "starting_structure": "a calculated one from the Alexandria database"}, "values": {"curie_temperature_K": null, "mean_field_temperature_K": null, "curie_weiss_temperature_K": 118, "model_keeps_the_order": false, "magnon_bandwidth_meV": null, "mean_spins_with_what_they_induce_μB": {"Ti": 1.0}, "chief_couplings": [{"pair": "Ti–Ti", "distance_Å": 4.41, "neighbours": 2, "J_meV": 15.4}, {"pair": "Ti–Ti", "distance_Å": 7.46, "neighbours": 4, "J_meV": -0.03}, {"pair": "Ti–Ti", "distance_Å": 10.14, "neighbours": 4, "J_meV": -0.03}]}, "ground_state": {"method": "r²SCAN+rVV10", "program": "dft", "energy_above_hull_meV_per_atom": 35, "magnetic_order": "ferromagnetic", "kind_of_order_is_decided_in_this_method": false}, "notes_on_the_results": {"notes": ["They are fitted to E = −Σ J e·e over pairs of unit vectors, so a positive J favours parallel spins. There are 3 couplings, out to 10.1 Å, which take in those of longer bonds. The fit has no separate term for one bond within that reach, at 8.82 Å, so its coupling is either missing or taken in by others. The model lacks a coupling between spins two steps apart along a row of neighbours, at 8.8 Å, which no order in a merely doubled cell can show. The fit misses the energies by 0.05 meV per spin, where those energies span 31 meV per spin.", "All of one atom's couplings add up to: Ti +30.5 meV.", "Cooled in UppASD, the model ends in another collinear order, 0.25 meV per spin below this order. That gain is 1.6% of the cooled state's energy. In that state the Ti–Ti pairs at 7.46 Å that are parallel in this order have a mean cosine of −1.00, and the Ti–Ti pairs at 10.14 Å that are parallel in this order have a mean cosine of −1.00.", "In a classical Monte Carlo (UppASD) the cooled state orders at 14 K, against 120 K in mean field. Since that state isn't the collinear order that was calculated, neither of its temperatures is given as a value. Its couplings of over a twentieth of the strongest join the spins only into chains. The Monte Carlo's figure then rests on what little holds the order together, and on the shape of the sample that was simulated, so it isn't given as a value. Whether and where the real crystal orders would also depend on quantum fluctuations and on the anisotropy, which is left out.", "The remaining notes are on the crystal's structure and ground state.", "The magnetic order is undecided, since the lowest states are too close to rank with confidence."]}, "run_times": {"this_property": ["r²SCAN+rVV10 single point, 10 runs (spin-polarised): from 18 s (18 atoms, 40 k-points) to 94 s (36 atoms, 20 k-points) on 16 vCPUs (AMD EPYC), summing to 7.5 min.", "UppASD, classical Heisenberg Monte Carlo temperature scan with the model's ground state (2 spins and 10 couplings per cell, supercells of some thousands of spins): 46 s on 16 vCPUs (AMD EPYC).", "Together these used 2.2 vCPU-hours."]}}